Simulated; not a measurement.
{"formula": "SrTiO3", "space_group": "Pm-3m", "property": "a dopant's or impurity's charge states, levels and formation energy", "of": {"defect": "interstitial Cu"}, "series": ["Guests between the atoms in SrTiO3 (Pm-3m)", "Cu between the atoms in different crystals"], "results": {"r²SCAN": {"method": {"name": "r²SCAN supercell at one k-point, searched from several starting structures in PBEsol, corrected for its size, and set against HSE06's band edges, with the energies of the states that are stable or nearly so from a larger supercell of 130 atoms", "program": "VASP 6.6.1 for the supercells and the alignment of the band edges, and our DFT code for the host's permittivities, gap in HSE06 and competing phases, with our own scripts for the search, the relaxations and the size correction", "known_error": "As it's run here, against 10 measured levels of interstitials (all in Si or Ge), this method was 0.08 eV off on average, or 7% of the gap (18% at worst), where guessing mid-gap is 27% off. Any that it didn't find in the gap (2) count as at its edge. That passed our mark. The tests of the method as it's run here weren't blind: the calculation, and our rules for which values count, were refined after results on those cases had been seen, though nothing was fitted to them. Formation energies were checked only for 8 interstitial 3d metals in Si, and were 0.43 eV (16%) from measured ones on average, and mostly too low.", "formation_energies": "They are VASP's, all lowered by 0.17 eV, which is our DFT code's difference from it on single points at a charge of +2, each with its own elements. That is because VASP's PAW files here are lighter."}, "values": {"host_band_gap_in_HSE06_eV": 3.33, "stable_charges": [3, 2, 1, 0], "further_charges_may_be_stable": true, "transition_levels": [{"charges": "+3/+2", "above_valence_band_eV": 1.24, "below_conduction_band_eV": 2.09}, {"charges": "+2/+1", "above_valence_band_eV": 2.27, "below_conduction_band_eV": 1.06}, {"charges": "+1/0", "above_valence_band_eV": null, "below_conduction_band_eV": null}], "formation_energy_with_fermi_level_at_valence_band_top_eV": {"+3": -2.24, "+2": -1.0, "+1": 1.28, "0": null}, "formation_energy_with_fermi_level_in_mid_gap_eV": 2.33, "growth_for_these_energies": {"favours_the_defect": "most", "chemical_potentials_from_elements_at_0_K_eV": {"Cu": 0.0}, "in_equilibrium_with": ["elemental Cu"]}, "unpaired_electrons": {"+3": 0, "+2": 1, "+1": 0}, "capture_of_a_carrier": {"charge_before": 3, "captures": "electron", "zero_phonon_line_eV": 2.09, "relaxation_energy_eV": 0.97, "mean_phonon_energy_meV": 78, "huang_rhys_factor": 12.5, "classical_barrier_to_nonradiative_capture_eV": 0.32, "emission_peak_if_radiative_eV": 1.12, "emission_width_at_300_K_eV": 0.68}}, "bader_charges": {"method": "Bader's partition of r²SCAN's density in our DFT code, on VASP's structures and spins, in units of e. They are usually much smaller than formal charges.", "by_the_cell's_charge": {"+3": {"guest": 1.18, "nearest_neighbours": [{"element": "O", "count": 4, "mean_charge": -1.17, "in_the_perfect_crystal": -1.32}]}, "+2": {"guest": 1.02, "nearest_neighbours": [{"element": "O", "count": 4, "mean_charge": -1.27, "in_the_perfect_crystal": -1.32}]}, "+1": {"guest": 0.66, "nearest_neighbours": [{"element": "O", "count": 3, "mean_charge": -1.28, "in_the_perfect_crystal": -1.32}]}}}, "second_code": {"method": "Our DFT code repeated the stable states in r²SCAN as single points on VASP's structures and spins, with its own PAW files and its own energies of the elements. It then searched each for a lower electronic state, with the spin free and the atoms held. The structures, the band edges, any change in a larger supercell and any hydrogen-like estimate are taken from the first calculation, so those aren't checked.", "levels_above_valence_band": {"(+3/+2)": {"VASP_eV": 1.24, "dft_eV": 1.34, "difference_as_percent_of_the_gap": 2.8}, "(+2/+1)": {"VASP_eV": 2.27, "dft_eV": 2.35, "difference_as_percent_of_the_gap": 2.3}}, "formation_energy_from_the_elements_in_mid_gap": {"VASP_eV": 2.5, "dft_eV": 2.33, "difference_as_percent": -6.7}, "search_by_charge": {"+3": "It found no state more than 0.05 eV lower.", "+2": "It found no state more than 0.05 eV lower.", "+1": "It found no state more than 0.05 eV lower."}}, "g0w0": {"method": "Our DFT code ran G₀W₀ from r²SCAN, without spin–orbit coupling, on the host's own cell, with a k-mesh of 4×4×4, and on the defect's closed shells, with the supercell's 60 sites and one k-point. A closed shell's quasiparticle gives the level with the atoms held, and our own code corrects that for the cell's size, taking its charge as a point. VASP's energy of the relaxation that follows is added where an electron leaves, and subtracted where one arrives. A level that takes several electrons at once is the mean of its steps. These levels weren't converged in the cell's size or checked against measurements, and a d or f level can depend strongly on the functional from which G₀W₀ starts.", "host's_gap_eV": 3.41, "levels": {"(+3/+2)": {"r²SCAN's_level_as_percent_of_HSE06's_gap": 37, "G₀W₀'s_level_above_its_valence_band_eV": 0.93, "as_percent_of_its_gap": 27, "steps": [{"from_charge": 3, "to_charge": 2, "G₀W₀'s_level_with_the_atoms_held_eV": 1.88, "r²SCAN's_relaxation_energy_eV": 0.97, "change_in_a_larger_supercell_eV": 0.02}]}, "(+2/+1)": {"r²SCAN's_level_as_percent_of_HSE06's_gap": 68, "G₀W₀'s_level_above_its_valence_band_eV": 2.15, "as_percent_of_its_gap": 63, "steps": [{"from_charge": 1, "to_charge": 2, "G₀W₀'s_level_with_the_atoms_held_eV": 0.5, "r²SCAN's_relaxation_energy_eV": 1.69, "further_fall_to_the_orientation_as_found_eV": 0.08, "note": "That relaxation is to the final state as relaxed again from its copy nearest the initial structure. The further fall is probably an artefact of this supercell and its k-point. It enters the level as a relaxation does, since the larger supercell's change counts from the orientation as found.", "change_in_a_larger_supercell_eV": -0.12}]}}}}, "HSE06": {"method": {"name": "HSE06 supercell at one k-point, with the atoms relaxed from where r²SCAN left them after a search in PBEsol, and also from where the other hybrid did, and corrected for its size, with r²SCAN's changes of energy in a larger supercell of 130 atoms", "program": "Our DFT code, after the semilocal runs in VASP 6.6.1, with our own scripts for the search, the relaxations and the size correction", "known_error": "As it's run here, against 9 measured levels of interstitials (all in Si or Ge), this method was 0.13 eV off on average, or 12% of the gap (28% at worst), where guessing mid-gap is 26% off. Any that it didn't find in the gap (2) count as at its edge. That missed our pass mark, since it lacked over a fifth of the levels. It gave no value for 1 more. The tests of the method as it's run here weren't blind: the calculation, and our rules for which values count, were refined after results on those cases had been seen, though nothing was fitted to them."}, "values": {"host_band_gap_eV": 3.33, "stable_charges": [3, 2, 1, 0], "further_charges_may_be_stable": true, "transition_levels": [{"charges": "+3/+2", "above_valence_band_eV": 0.97, "below_conduction_band_eV": 2.36}, {"charges": "+2/+1", "above_valence_band_eV": 2.39, "below_conduction_band_eV": 0.94}, {"charges": "+1/0", "above_valence_band_eV": null, "below_conduction_band_eV": null}], "capture_of_a_carrier": {"charge_before": 3, "captures": "electron", "zero_phonon_line_eV": 2.36, "relaxation_energy_eV": 1.12, "mean_phonon_energy_meV": 81, "huang_rhys_factor": 13.9, "classical_barrier_to_nonradiative_capture_eV": 0.34, "emission_peak_if_radiative_eV": 1.24, "emission_width_at_300_K_eV": 0.74}}}, "DD-RSH-CAM": {"method": {"name": "DD-RSH-CAM supercell at one k-point, with the atoms relaxed from where r²SCAN left them after a search in PBEsol, and also from where the other hybrid did, and corrected for its size, with r²SCAN's changes of energy in a larger supercell of 130 atoms", "program": "Our DFT code, after the semilocal runs in VASP 6.6.1, with our own scripts for the search, the relaxations and the size correction", "known_error": "As it's run here, against 9 measured levels of interstitials (all in Si or Ge), this method was 0.23 eV off on average, or 20% of the gap (54% at worst), and mostly too high, where guessing mid-gap is 26% off. Any that it didn't find in the gap (2) count as at its edge. That missed our pass mark, since it lacked over a fifth of the levels. It gave no value for 1 more. The tests of the method as it's run here weren't blind: the calculation, and our rules for which values count, were refined after results on those cases had been seen, though nothing was fitted to them."}, "values": {"host_band_gap_eV": 4.27, "stable_charges": [3, 2, 1, 0], "further_charges_may_be_stable": true, "transition_levels": [{"charges": "+3/+2", "above_valence_band_eV": 0.71, "below_conduction_band_eV": 3.56}, {"charges": "+2/+1", "above_valence_band_eV": 3.55, "below_conduction_band_eV": 0.71}, {"charges": "+1/0", "above_valence_band_eV": null, "below_conduction_band_eV": null}], "capture_of_a_carrier": {"charge_before": 1, "captures": "hole", "zero_phonon_line_eV": 3.55, "relaxation_energy_eV": 1.58, "mean_phonon_energy_meV": 64, "huang_rhys_factor": 24.6, "classical_barrier_to_nonradiative_capture_eV": 0.62, "emission_peak_if_radiative_eV": 1.97, "emission_width_at_300_K_eV": 0.82}}}}, "agreement": "The functionals r²SCAN, HSE06 and DD-RSH-CAM agree that this defect can turn positive (a donor level), and that it is stable at a charge of +3, +2, +1 and 0. A level counts here however deep it is, and needn't dope the crystal. Further charges may be stable in each. Of the levels that can be compared, (+3/+2) differs most: r²SCAN, HSE06 and DD-RSH-CAM put it 37%, 29% and 17% of the way up their gaps, and differ by 20% of the gap. Levels that aren't settled in r²SCAN, HSE06 and DD-RSH-CAM are left out of this comparison, and may differ more. These results aren't independent: the hybrids start from r²SCAN's structures and spins, or from each other's, and try no other charge, and r²SCAN takes HSE06's band edges. At a charge of +1 the two hybrids ended in different structures. Each tried the other's only where its notes say so, and no value of r²SCAN's comes from either.", "formation_energy_from_the_elements_in_mid_gap": {"about": "The guest comes from its element at 0 K, and any atom that it replaces returns to its own, so no compound limits their chemical potentials. The Fermi level is in the middle of HSE06's gap, and each method has its own lowest charge there. The elements have r²SCAN's structures and magnetic orders in each method, but for weak moments and moves worth under 0.05 eV, and any change that r²SCAN found in a larger supercell is added in each. Unless it's noted otherwise, the r²SCAN and rev-vdW-DF2 values are VASP's, shifted by our DFT code's difference from it on single points in r²SCAN. The HSE06 value comes from the same code and supercells as its levels, with no dispersion forces. The rev-vdW-DF2 value comes from single points in VASP on r²SCAN's structures and spins, at each charge within 0.5 eV of the lowest in r²SCAN. HSE06's and rev-vdW-DF2's formation energies haven't been checked against measurements.", "r²SCAN": {"program": "VASP, shifted towards our DFT code", "charge": 2, "energy_eV": 2.33}, "HSE06": {"program": "our DFT code", "charge": 2, "energy_eV": 2.11, "by_charge_with_fermi_level_at_valence_band_top_eV": {"+3": -2.19, "+2": -1.22, "+1": 1.18}}, "rev-vdW-DF2": {"program": "VASP, shifted towards our DFT code", "charge": 2, "energy_eV": 2.65}, "agreement": {"on_the_sign": "they agree", "spread_eV": 0.54, "spread_as_percent_of_the_mean_size": 23}}, "explaining_quantities": {"about": "These are for the first supercell, and the charges that came out stable, except those whose energy is only an estimate. Each functional relaxes from the last one's structure, and stops once it's predicted to gain under 8 meV more (16 in r²SCAN, after its first step), so distances may be a few hundredths of an Å off its own minimum, or still the last one's. One k-point can split bonds that should be equal, by as much as 6% for a soft centre in a narrow gap, and so a splitting of that size doesn't show a real distortion. A guest's move off its site may be false too. Orbitals are Kohn–Sham ones at the supercell's one k-point, which misses the band edges, and count from that functional's own valence-band top with no correction for the cell's charge, so they aren't transition levels. The nearest atoms needn't all be bonded.", "host_band_edges_on_r²SCAN's_structure_with_the_mean_potentials_aligned": {"r²SCAN": {"valence_band_top_eV": 0.0, "conduction_band_bottom_eV": 2.24}, "HSE06": {"valence_band_top_eV": -0.7, "conduction_band_bottom_eV": 2.63}}, "r²SCAN": {"moments_and_shares": "within VASP's atomic spheres", "by_charge": {"+3": {"nearest_atoms_Å": {"O": [1.82, 1.82, 1.82, 1.82]}, "largest_move_of_a_host_atom_Å": 0.53, "the_cell's_moment_μB": 0, "highest_filled_orbital": {"eV": -0.25, "percent_on_the_guest": 1}, "lowest_empty_orbital": {"eV": 0.82, "percent_on_the_guest": 44}}, "+2": {"nearest_atoms_Å": {"O": [1.91, 1.91, 1.91, 1.92]}, "largest_move_of_a_host_atom_Å": 0.52, "the_cell's_moment_μB": 1, "moment_on_the_guest_μB": 0.52, "highest_filled_orbital": {"eV": 0.36, "percent_on_the_guest": 40}, "lowest_empty_orbital": {"eV": 1.93, "percent_on_the_guest": 60}}, "+1": {"nearest_atoms_Å": {"O": [1.88, 1.88, 1.91], "Ti": [2.46]}, "largest_move_of_a_host_atom_Å": 0.5, "the_cell's_moment_μB": 0, "highest_filled_orbital": {"eV": 0.67, "percent_on_the_guest": 62}, "lowest_empty_orbital": {"eV": 2.62, "percent_on_the_guest": 0}}}}, "HSE06": {"moments_and_shares": "Hirshfeld's and Voronoi's, in our DFT code", "by_charge": {"+3": {"nearest_atoms_Å": {"O": [1.8, 1.8, 1.8, 1.8]}, "largest_move_of_a_host_atom_Å": 0.56, "the_cell's_moment_μB": 0, "highest_filled_orbital": {"eV": -0.25, "percent_on_the_guest": 0}, "lowest_empty_orbital": {"eV": 2.22, "percent_on_the_guest": 41}}, "+2": {"nearest_atoms_Å": {"O": [1.9, 1.9, 1.91, 1.91]}, "largest_move_of_a_host_atom_Å": 0.55, "the_cell's_moment_μB": 1, "moment_on_the_guest_μB": 0.61, "highest_filled_orbital": {"eV": 0.07, "percent_on_the_guest": 22}, "lowest_empty_orbital": {"eV": 3.72, "percent_on_the_guest": 2}}, "+1": {"nearest_atoms_Å": {"O": [1.91, 1.92, 1.93], "Sr": [2.48]}, "largest_move_of_a_host_atom_Å": 0.48, "the_cell's_moment_μB": 0, "highest_filled_orbital": {"eV": 0.74, "percent_on_the_guest": 50}, "lowest_empty_orbital": {"eV": 3.8, "percent_on_the_guest": 0}}}}, "DD-RSH-CAM": {"moments_and_shares": "Hirshfeld's and Voronoi's, in our DFT code", "by_charge": {"+3": {"nearest_atoms_Å": {"O": [1.79, 1.79, 1.79, 1.79]}, "largest_move_of_a_host_atom_Å": 0.57, "the_cell's_moment_μB": 0, "highest_filled_orbital": {"eV": -0.25, "percent_on_the_guest": 0}, "lowest_empty_orbital": {"eV": 3.51, "percent_on_the_guest": 46}}, "+2": {"nearest_atoms_Å": {"O": [1.9, 1.9, 1.9, 1.9]}, "largest_move_of_a_host_atom_Å": 0.56, "the_cell's_moment_μB": 1, "moment_on_the_guest_μB": 0.76, "highest_filled_orbital": {"eV": -0.2, "percent_on_the_guest": 3}, "lowest_empty_orbital": {"eV": 4.67, "percent_on_the_guest": 0}}, "+1": {"nearest_atoms_Å": {"O": [2.03, 2.04, 2.06, 2.08], "Sr": [2.45, 2.46]}, "largest_move_of_a_host_atom_Å": 0.5, "the_cell's_moment_μB": 0, "highest_filled_orbital": {"eV": 0.74, "percent_on_the_guest": 39}, "lowest_empty_orbital": {"eV": 4.73, "percent_on_the_guest": 0}}}}}, "structure": {"host": {"relaxed_in": "r²SCAN", "relaxed_by": "our DFT code", "cell": {"a": 3.907}, "sites": [["Sr", "1a", 0, 0, 0], ["Ti", "1b", 0.5, 0.5, 0.5], ["O", "3c", 0, 0.5, 0.5]], "starting_structure": "a measured one from the Crystallography Open Database"}, "defect_in_r²SCAN": {"supercell_vectors_Å": [[3.907, 7.813, 3.907], [3.907, 3.907, -7.813], [-3.907, 7.813, -3.907]], "the_16_nearest_atoms_from_the_guest_by_charge_Å": {"+3": [["O", 0.12, 1.81, -0.01], ["O", -0.12, -1.81, 0.0], ["O", -0.02, 0.0, 1.82], ["O", 0.02, 0.0, -1.82], ["Sr", 2.48, -0.01, 0.01], ["Sr", -2.49, 0.0, -0.02], ["Ti", -0.02, 2.03, 2.02], ["Ti", 0.0, -2.03, 2.02], ["Ti", -0.03, -2.03, -2.03], ["Ti", -0.04, 2.03, -2.03], ["O", -1.94, 1.94, 1.83], ["O", 1.95, -1.94, -1.83], ["O", 1.97, -1.93, 1.85], ["O", -1.97, 1.92, -1.85], ["O", 1.97, 1.92, 2.02], ["O", -1.97, -1.92, -2.03]], "+2": [["O", -0.12, -1.91, 0.0], ["O", 0.12, 1.91, -0.01], ["O", -0.02, 0.0, 1.91], ["O", 0.03, 0.0, -1.92], ["Sr", 2.46, 0.0, 0.02], ["Sr", -2.47, 0.01, -0.03], ["Ti", -0.01, 2.0, 2.0], ["Ti", 0.0, -2.0, 2.0], ["Ti", -0.03, -2.0, -2.01], ["Ti", -0.04, 2.0, -2.01], ["O", -1.94, 1.95, 1.83], ["O", 1.98, -1.91, 1.84], ["O", -1.97, 1.91, -1.85], ["O", 1.95, -1.94, -1.83], ["O", -1.98, -1.91, -2.03], ["O", 1.98, 1.92, 2.02]], "+1": [["O", -0.58, 0.01, 1.79], ["O", 1.88, 0.03, -0.09], ["O", -0.56, -0.02, -1.82], ["Ti", 1.5, 0.0, 1.94], ["Sr", -0.69, -2.38, -0.1], ["Sr", -0.69, 2.39, -0.12], ["Ti", 1.47, 0.01, -2.06], ["O", -2.75, -0.03, -0.06], ["O", 1.35, -1.93, 1.77], ["O", 1.38, 1.93, 1.84], ["O", 1.4, -1.96, -1.98], ["Ti", -2.54, 0.0, 1.83], ["O", 1.36, 1.95, -2.04], ["Ti", -2.53, 0.0, -2.01], ["O", -2.55, 1.97, 1.81], ["O", -2.52, -1.98, 1.87]]}}}, "notes": {"on all the methods": ["The perfect crystal gains by a distortion that a defect or a carrier set off in another calculation, so it is probably unstable at 0 K. These numbers count from the undistorted form, and a state whose cell has taken up that distortion comes out too low.", "Charges from +3 to −1 were calculated, in a supercell of 60 atoms whose images lie 9.6 Å apart. There, at one mean-value k-point, away from Γ, VASP relaxed 43 defect structures with PBEsol, and then, with r²SCAN, the best at each charge that the defect held. A relaxation stops, often at its first step in the second functional, once it is predicted to gain under 4 meV more in the first or 8 meV in the second (16 after its first step), and that gain is counted. One that runs out of steps may have up to 50 meV left. The size correction (after Kumagai and Oba) uses a static permittivity taken as over 200. In our DFT code's perturbation theory with r²SCAN a polar vibration is imaginary, at 91i cm⁻¹, so the crystal has no static permittivity of its own, and that vibration is taken as real and very soft. Of the structures in PBEsol, 28 began from random places, at charges of +3, +2 and +1. Where PBEsol left other forms near the best there, the lowest few were relaxed in r²SCAN too. Last, three in PBEsol began from the best structure of a nearby charge. That stage found no clearly lower state that is counted.", "No charge more positive than +3 was calculated, though it may reach one, so a level may be missing, and the formation energy too high.", "Only its likeliest places and some random ones were calculated, so a lower one may have been missed.", "A guest that takes a host atom's site, and leaves that atom between the others, can count as this defect too, but the search often misses such forms. The values aren't compared with those of the two as separate defects, which may cost less.", "Only the nearest neighbours are listed, so longer bonds may be left out.", "Every value leaves out spin–orbit coupling, which in r²SCAN narrows the host's gap by 0.02 eV (1%).", "The host was relaxed with its symmetry kept. On a coarser k-mesh that both codes took, VASP's gap with the supercell's PAW files differs from our DFT code's in HSE06 by −0.077 eV (−2.3%), and in DD-RSH-CAM by −0.089 eV (−2.1%). The conduction-band bottom is set by our DFT code's gap, so depths below it from VASP's cells would change by as much against VASP's own.", "DD-RSH-CAM's share of exact exchange comes from the electronic permittivity in r²SCAN, and wasn't made self-consistent. Fitted to the screening in the random-phase approximation on r²SCAN's bands, its inverse range is 1.43 Å⁻¹.", "The search can still miss a lower structure. In 91 settled defects of a random sample, twelve further random starting structures at each charge that they held lowered the least energy at some Fermi level by over 0.1 eV in 11, in r²SCAN's first supercell. The median of those falls was 0.4 eV (17% of the gap), and the largest 1.9 eV. Counting unstable charges too, 27 of 424 states fell by over 0.1 eV. This record's values include no such further random structures.", "To scale any error here, 0.1 eV is 3% of this crystal's gap in HSE06. The tests and other runs of ours that the methods' notes cite mostly used earlier builds of the programs."], "on r²SCAN": ["Aligned by the mean electrostatic potential, HSE06's valence-band top lies 0.70 eV below r²SCAN's, and its conduction-band bottom 0.39 eV above r²SCAN's, whose gap is 2.24 eV with the supercell's settings. Unless it is said below, a deep level stays put while those edges move, so its depth changes by that edge's shift.", "With r²SCAN, VASP also relaxed the states that are stable or nearly so in a larger supercell, of 130 atoms whose images lie 12.4 Å apart, and corrected them likewise. That changed their energies by −0.02 eV at +3, +0.01 eV at +2 and −0.11 eV at +1. The results include those changes, while the structures and the relaxation that follows a capture are the first cell's. Any other charge takes the change of the nearest one that was repeated. Counting from the valence-band top, the first cell alone gave (+3/+2) at 1.22 eV; (+2/+1) at 2.39 eV; (+1/0) not settled. A still larger cell might move (+2/+1) by up to as much again, either way.", "The level (+1/0) isn't settled: at a charge of 0, its electron might trap itself in so polar a crystal, and no distortion that would trap it was calculated. It isn't known whether the defect can turn negative.", "At a charge of +1, it has 3 O at 1.88 to 1.91 Å. At a charge of +2, with one unpaired electron and 51% of the atoms' spin on one Cu, it has 4 O at 1.91 Å. At a charge of +3, it has 4 O at 1.82 Å.", "At a charge of +3 the defect can capture an electron from the conduction-band bottom, which frees 2.09 eV. The atoms then move, by 1.2 amu^½ Å in mass-weighted distance, and give 0.97 eV to phonons, so the emission peaks at 1.12 eV. Of that relaxation, 0.39 eV is the correction for the cell's size, mostly for the ions' polarisation beyond it. The motion and its forces are only those within the cell. By the forces that set off that motion, the phonons' mean energy is 78 meV, and so the Huang–Rhys factor is 13. That makes the band 0.65 eV wide at half its height in the cold, and 0.68 eV at 300 K. The two states' parabolas cross 0.32 eV up, which is the classical barrier to capture without light. Any error in HSE06's gap passes into these energies. Stiff modes rule the phonons' mean energy, so the Huang–Rhys factor is a lower bound. This isn't the light of a transition within Cu's own d or f shells, which wasn't calculated. In our tests of an earlier version of this method in GaN, emission peaks were 0.15 to 0.9 eV too low, or 4 to 26% of its gap.", "Where Cu has a partly filled d or f shell, its levels are less sure, since r²SCAN misplaces such a shell.", "These further numbers aren't settled. With a calculated band mass of 0.89 free-electron masses, a hydrogen-like model would bind the electron at a charge of 0 by under 0.01 eV.", "These numbers aren't settled, and are only for information. With the Fermi level at the valence-band top, the formation energy came out at 4.61 eV or less at a charge of 0. A bound isn't a run's energy, but that of the next charge with a weakly bound carrier added.", "With the Fermi level less than 0.75 eV above the valence-band top its energy is below zero, so it would form until it had pushed the Fermi level back.", "In such a compound of Ti, HSE06's gap may be too wide as well as too narrow, and the levels' depths err with it. The edges' error also passes into the formation energies of charged states, and of those with a shallow or localised carrier.", "The chemical potentials rest on energies at 0 K in r²SCAN, by our DFT code, of the elements, the host and any competing phases, each relaxed within its symmetry and searched for lower magnetic states in small cells. Those phases were picked from lists of known and predicted crystals by earlier calculations and learned potentials' estimates, so one may have been missed. Unmeasured cells that seem to be only the host with a little of the guest weren't counted."], "on HSE06": ["Our DFT code then relaxed the perfect cell and four of the defect's structures in HSE06, on the same lattice. The perfect cell's atoms hardly moved. The valence-band top is the perfect cell's highest level, moved by HSE06's step from its k-point to the true top, and the gap of 3.3 eV is HSE06's by our DFT code.", "At each structure's end our DFT code searched for a lower electronic state, with the net spin free. The atoms were held in that search, so it can miss a state that is lower only once they have moved. For the states that count it found none more than 0.03 eV lower.", "At a charge of +1 the defect was also relaxed from the structure and spin that it has in DD-RSH-CAM, which gave no clearly lower state that it holds tightly.", "With r²SCAN, VASP also relaxed the states that are stable or nearly so in a larger supercell, of 130 atoms whose images lie 12.4 Å apart, and corrected them likewise. That changed their energies by −0.02 eV at +3, +0.01 eV at +2 and −0.11 eV at +1. HSE06 wasn't run in that cell, and its energies at those charges are given the same changes. A still larger cell might move a level by up to as much again, either way. Any other charge takes the change of the nearest one that was repeated.", "As the Fermi level rises through the gap, the defect's charge goes from +3 to +2, then +1, then 0. (+3/+2) lies 0.97 eV above the valence-band top and 2.36 eV below the conduction-band bottom. (+2/+1) lies 2.39 eV above the valence-band top and 0.94 eV below the conduction-band bottom. (+1/0) isn't settled: at a charge of 0, its electron might trap itself in so polar a crystal, and no distortion that would trap it was calculated. It isn't known whether the defect can turn negative.", "Counting from the valence-band top, the study from r²SCAN's energies, in the same gap, has (+3/+2) at 1.24 eV; (+2/+1) at 2.27 eV; (+1/0) not settled.", "At a charge of +1, it has 3 O at 1.91 to 1.93 Å. At a charge of +2, with one unpaired electron and 58% of the atoms' spin on one Cu, it has 4 O at 1.91 Å. At a charge of +3, it has 4 O at 1.80 Å.", "The defect's own relaxation in HSE06 gained 0.06 eV at +3, 0.04 eV at +2 and 0.07 eV at +1.", "At a charge of +3 the defect can capture an electron from the conduction-band bottom, which frees 2.36 eV. The atoms then move, by 1.4 amu^½ Å in mass-weighted distance, and give 1.12 eV to phonons, so the emission peaks at 1.24 eV. Of that relaxation, 0.42 eV is the correction for the cell's size, mostly for the ions' polarisation beyond it. The motion and its forces are only those within the cell. By the forces that set off that motion, the phonons' mean energy is 81 meV, and so the Huang–Rhys factor is 14. That makes the band 0.71 eV wide at half its height in the cold, and 0.74 eV at 300 K. The two states' parabolas cross 0.34 eV up, which is the classical barrier to capture without light. Any error in HSE06's gap passes into these energies. Stiff modes rule the phonons' mean energy, so the Huang–Rhys factor is a lower bound. This isn't the light of a transition within Cu's own d or f shells, which wasn't calculated. This hybrid's light, as it's calculated here, wasn't checked against measurement.", "Where Cu has a partly filled d or f shell, its levels are less sure, since its starting structures and spins come from semilocal functionals, and a hybrid too can misplace such a shell.", "In such a compound of Ti, HSE06's gap may be too wide as well as too narrow, and the levels' depths err with it."], "on DD-RSH-CAM": ["Our DFT code then relaxed the perfect cell and four of the defect's structures in DD-RSH-CAM, on the same lattice. The perfect cell's atoms hardly moved. The valence-band top is the perfect cell's highest level, moved by DD-RSH-CAM's step from its k-point to the true top, and the gap of 4.3 eV is DD-RSH-CAM's by our DFT code. DD-RSH-CAM's share of exact exchange falls from 100% at short range to 18% at long range, which is the inverse of the crystal's electronic permittivity, and is half way between at 0.3 Å. Where a band edge is made of d levels whose shell isn't full, DD-RSH-CAM's gap can be far too wide: by 1 to 3 eV in the monoxides from MnO to NiO (Liu et al., 2020, J. Phys.: Condens. Matter 32, 015502). In our tests it is 0.7 eV too wide in TiO₂, whose shell is empty, and in LiCoO₂, whose cobalt has no moment, it is 6.5 eV where HSE06 gives 4.2.", "At each structure's end our DFT code searched for a lower electronic state, with the net spin free. The atoms were held in that search, so it can miss a state that is lower only once they have moved. For the states that count it found none more than 0.03 eV lower.", "At a charge of +1 the defect was also relaxed from the structure and spin that it has in HSE06, which gave no clearly lower state that it holds tightly.", "With r²SCAN, VASP also relaxed the states that are stable or nearly so in a larger supercell, of 130 atoms whose images lie 12.4 Å apart, and corrected them likewise. That changed their energies by −0.02 eV at +3, +0.01 eV at +2 and −0.11 eV at +1. DD-RSH-CAM wasn't run in that cell, and its energies at those charges are given the same changes. A still larger cell might move a level by up to as much again, either way. Any other charge takes the change of the nearest one that was repeated.", "As the Fermi level rises through the gap, the defect's charge goes from +3 to +2, then +1, then 0. (+3/+2) lies 0.71 eV above the valence-band top and 3.56 eV below the conduction-band bottom. (+2/+1) lies 3.55 eV above the valence-band top and 0.71 eV below the conduction-band bottom. (+1/0) isn't settled: at a charge of 0, its electron might trap itself in so polar a crystal, and no distortion that would trap it was calculated. It isn't known whether the defect can turn negative.", "Counting from the valence-band top, the study from r²SCAN's energies, in HSE06's gap of 3.3 eV, has (+3/+2) at 1.24 eV; (+2/+1) at 2.27 eV; (+1/0) not settled. That puts (+3/+2) 2.09 eV and (+2/+1) 1.06 eV below HSE06's conduction-band bottom.", "At a charge of +1, it has 4 O at 2.03 to 2.08 Å and 2 Sr at 2.45 Å. At a charge of +2, with one unpaired electron and 71% of the atoms' spin on one Cu, it has 4 O at 1.90 Å. At a charge of +3, it has 4 O at 1.79 Å.", "The defect's own relaxation in DD-RSH-CAM gained 0.13 eV at +3, 0.09 eV at +2 and 0.28 eV at +1.", "At a charge of +1 the defect can capture a hole from the valence-band top, which frees 3.55 eV. The atoms then move, by 2.0 amu^½ Å in mass-weighted distance, and give 1.58 eV to phonons, so the emission peaks at 1.97 eV. Of that relaxation, 0.41 eV is the correction for the cell's size, mostly for the ions' polarisation beyond it. The motion and its forces are only those within the cell. By the forces that set off that motion, the phonons' mean energy is 64 meV, and so the Huang–Rhys factor is 25. That makes the band 0.75 eV wide at half its height in the cold, and 0.82 eV at 300 K. The two states' parabolas cross 0.62 eV up, which is the classical barrier to capture without light. Any error in DD-RSH-CAM's gap passes into these energies. The two charges' structures weren't found in matching places and orientations, and copies that are alike in the crystal can differ in energy in this supercell at its one k-point. So the final state was relaxed again from its copy nearest the initial structure, and ended 0.07 eV higher. The forces lead towards that copy, so the relaxation and distance above are to it. Stiff modes rule the phonons' mean energy, so the Huang–Rhys factor is a lower bound. This isn't the light of a transition within Cu's own d or f shells, which wasn't calculated. This hybrid's light, as it's calculated here, wasn't checked against measurement.", "Where Cu has a partly filled d or f shell, its levels are less sure, since its starting structures and spins come from semilocal functionals, and a hybrid too can misplace such a shell."]}, "run_times": ["HSE06 single point, with a search for lower states, in our DFT code, 2 runs (60 to 61 atoms): 207 to 370 s each on 8 vCPUs (AMD EPYC).", "HSE06 relaxation, with a search for lower states, in our DFT code, 5 runs (60 to 61 atoms): 83 to 1,294 s each on 8 vCPUs (AMD EPYC, Intel Xeon).", "HSE06 band edges of the host in our DFT code (5 atoms): 6 s on 16 vCPUs (AMD EPYC).", "DD-RSH-CAM single point, with a search for lower states, in our DFT code, 2 runs (60 to 61 atoms): 386 to 445 s each on 8 vCPUs (AMD EPYC).", "DD-RSH-CAM relaxation, with a search for lower states, in our DFT code, 7 runs (60 to 61 atoms): 120 to 2,941 s each on 8 vCPUs (AMD EPYC, Intel Xeon).", "DD-RSH-CAM band edges of the host in our DFT code (5 atoms): 7 s on 16 vCPUs (AMD EPYC).", "HSE06 single point of a reference in our DFT code (1 atoms): 38 s on 8 vCPUs (AMD EPYC).", "r²SCAN single point, with a search for lower states, in our DFT code, 4 runs (60 to 61 atoms): 30 to 78 s each on 8 vCPUs (AMD EPYC, Intel Xeon).", "r²SCAN single point of a reference in our DFT code (1 atoms): 4 s on 8 vCPUs (AMD EPYC).", "G₀W₀ of the host in our DFT code (5 atoms): 16 s on 16 vCPUs (Intel Xeon).", "G₀W₀ of a doped supercell in our DFT code, 2 runs (61 atoms): 262 to 268 s each on 16 vCPUs (Intel Xeon)."]}